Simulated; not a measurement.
{"formula": "YAlTeO6", "space_group": "P-31c", "property": "point defect", "of": {"defect": "N on O's site"}, "method": {"name": "DD-RSH-CAM supercell at one k-point, with the atoms held where r²SCAN left them after a search in PBEsol, and corrected for its size", "program": "VASP 6.6.1, with our DFT code for the band gap and the permittivities, and pydefect 0.10.1 for the correction", "known_error": "Four deep acceptors' levels were 0.4 to 1.2 eV deeper than measured."}, "notes": ["Charges from +3 to −1 were calculated, in a supercell of 72 atoms whose images lie 9.8 Å apart. There, at one mean-value k-point, away from Γ, VASP relaxed 16 defect structures with PBEsol, and then, with r²SCAN, the best at each charge that the defect held. A relaxation stops, often at its first step in the second functional, once it is predicted to gain under 4 meV more in the first or 8 meV in the second, and that gain is counted. One that runs out of steps may have up to 50 meV left. The size correction (after Kumagai and Oba) uses a static permittivity of 11.0 to 12.0 by axis.", "The remaining notes are on the crystal's structure and ground state.", "The gap in r²SCAN is typically 20 to 30% too narrow, by our tests."], "caution": "Some of these results are doubtful; see the notes after them.", "values": {"host_band_gap_eV": 7.52, "stable_charges": null, "transition_levels": [{"charges": "+3/+2", "above_valence_band_eV": 1.89, "below_conduction_band_eV": 5.63}, {"charges": "+2/0", "above_valence_band_eV": null, "below_conduction_band_eV": null}, {"charges": "0/-1", "above_valence_band_eV": 4.47, "below_conduction_band_eV": 3.04}]}, "structure": {"cell": {"a": 5.017, "c": 9.79}, "sites": [["Y", "2b", 0, 0, 0], ["Al", "2c", "1/3", "2/3", 0.25], ["Te", "2d", "2/3", "1/3", 0.25], ["O", "12i", 0.002, 0.3666, 0.1421]], "relaxed_in": "r²SCAN", "starting_structure": "a calculated one from the Alexandria database"}, "ground_state": {"method": "r²SCAN", "program": "our DFT code", "energy_above_hull_meV_per_atom": 0, "magnetic_order": "none"}, "notes_on_the_results": {"notes": ["VASP then ran DD-RSH-CAM on five of the defect's structures and on the perfect cell, with the atoms held. Those are the states that were stable in r²SCAN or might become so, and the hybrid hasn't tested any other charge. The valence-band top is the perfect cell's highest level, moved by r²SCAN's step from its k-point to the true top, and the gap of 7.5 eV is DD-RSH-CAM's by our DFT code. These values leave out spin–orbit coupling, which hardly changes the ground state's gap. DD-RSH-CAM's share of exact exchange falls from 100% at short range to 29% at long range, which is the inverse of the crystal's electronic permittivity, and is half way between at 0.3 Å.", "At a charge of +1 it was run only without spin, between two states that have spin. So a lower state there may have been missed, and the level that skips it isn't settled.", "As the Fermi level rises through the gap, the defect's charge seems to go from +3 to +2, then 0, then −1. (+3/+2) lies 1.89 eV above the valence-band top and 5.63 eV below the conduction-band bottom. (+2/0) isn't settled, and came out 2.36 eV above the valence-band top and 5.16 eV below the conduction-band bottom. It takes more than one electron at once (negative U), and there the charge +1 lies 0.25 eV higher. (0/−1) lies 4.47 eV above the valence-band top and 3.04 eV below the conduction-band bottom.", "Counting from the valence-band top, the study from r²SCAN's energies, in HSE06's gap of 5.6 eV, has (+3/+2) at 0.74 eV; (+2/0) at 1.16 eV; (0/−1) at 3.05 eV. That puts (+3/+2) 4.90 eV, (+2/0) 4.48 eV and (0/−1) 2.59 eV below HSE06's conduction-band bottom.", "At a charge of −1, it has 1 Te at 1.89 Å, 1 Al at 1.90 Å and 1 Y at 2.22 Å, where O had 1 Al at 1.91 Å, 1 Te at 1.92 Å and 1 Y at 2.30 Å. At a charge of 0, with one unpaired electron and 81% of the atoms' spin on one N, it has 1 Al at 1.96 Å, 1 Te at 1.98 Å and 1 Y at 2.36 Å, where O had 1 Al at 1.91 Å, 1 Te at 1.92 Å and 1 Y at 2.30 Å. At a charge of +2, with one unpaired electron and 69% of the atoms' spin on one N, it has 1 O at 1.38 Å and 1 Y at 2.45 Å, where O had 1 Al at 1.91 Å, 1 Te at 1.92 Å and 1 Y at 2.30 Å (of which 1 Al is now 2.14 Å away and 1 Te is now 2.21 Å away), and lies 0.8 Å off the site, and one O atom has moved 0.8 Å towards the defect's site. At a charge of +3, it has 2 O at 1.41 to 1.55 Å, where O had 1 Al at 1.91 Å, 1 Te at 1.92 Å and 1 Y at 2.30 Å (of which 1 Y is now 2.65 Å away, 1 Al is now 2.52 Å away and 1 Te is now 2.18 Å away), and lies 1.3 Å off the site.", "At a charge of +3, DD-RSH-CAM leaves a force of 1.2 eV/Å, net of any in the perfect cell, on an atom, so that state might gain up to some tenths of an eV by relaxing.", "No charge more positive than +3 was calculated, though it may reach one, so a level may be missing. Only the nearest neighbours are listed, so longer bonds may be left out.", "In the study in r²SCAN, the last hole at a charge of +3 is bound hardly more deeply, if at all, than one that traps itself in the perfect crystal, which gains 0.84 eV with its self-interaction avoided. So it may belong or pass to the host, and that charge may not be stable. In our tests on nine oxides of Zn, Cd or main-group metals, DD-RSH-CAM's gap was always wider than the measured one, by 0.7 eV on average. So this gap may be too wide, and levels may lie nearer one edge or both than is given."]}, "run_times": {"this_property": ["Our DFT code, r²SCAN DFPT permittivity and Born charges with their ground state (18 atoms, 48 k-points, further k-points of its own for the field's response): 13 s on 16 vCPUs (AMD EPYC).", "Our DFT code, RPA@r²SCAN dielectric matrix at one q-point with its ground state (18 atoms, 4 k-points, 890 empty bands, 150 eV screening cutoff): 14 s on 16 vCPUs (AMD EPYC).", "Our DFT code, DD-RSH-CAM single point (18 atoms, 32 k-points): 25 s on 16 vCPUs (Intel Xeon 6975P-C).", "Our DFT code, DD-RSH-CAM's screened stand-in single point with band energies (18 atoms, 32 k-points, bands at 1 k-point): 27 s on 16 vCPUs (AMD EPYC).", "Our DFT code, r²SCAN single point (18 atoms, 48 k-points): 6 s on 4 vCPUs (Intel Xeon 6975P-C).", "Our DFT code, HSE06 single point with band energies (18 atoms, 32 k-points, bands at 1 k-point): 27 s on 16 vCPUs (AMD EPYC).", "Our DFT code, r²SCAN single point with band energies (18 atoms, 108 k-points, bands at 4 k-points): 12 s on 4 vCPUs (Intel Xeon 6975P-C).", "Our DFT code, r²SCAN DFPT Γ-point phonons, permittivity and Born charges with their ground state (18 atoms, 48 k-points, further k-points of its own for the field's response): 51 s on 4 vCPUs (AMD EPYC 9R45).", "pydefect, finite-size charge corrections, 21 runs: 2 to 4 s each on 4 vCPUs, summing to 50 s.", "Its runs, timed or not, include those on the perfect crystal, and the semilocal search for the defect's structures."]}}